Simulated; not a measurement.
{"material": "amorphous La₀.₈Hf₀.₂O₁.₆ on monolayer MoS₂", "family": "amorphous insulators on monolayer channels", "design": {"channel": "MoS2", "host": "La", "guest": "Hf", "share": 0.2, "nitrogen": 0}, "what": "one cell of amorphous La₀.₈Hf₀.₂O₁.₆", "formula": "Hf7La28O56", "method": "Quenched from the melt with the learned potential PET-MAD, which also gave the vibrations, and relaxed with its cell in r²SCAN (our DFT code). The gap with vibrations is from one snapshot, so its difference from the gap at rest is noisy. A gap is at Γ. It passes over one filled level for every 20 anions, and up to as many empty ones that are spread over fewer than ten atoms. The optical permittivity is from r²SCAN in VASP.", "check_against_measurements": {"summary": "This method failed its check, against 20 barriers for holes by photoemission on MoS₂ and WS₂ of one or more layers. A change of insulator was 1.31 eV off (root mean square), where 0.5 was allowed and predicting no change gives 1.28. The values were 1.0 eV off, and the worst, one each of TiO₂ and ZnO, 2.5 eV. Three changes of channel on silica were 0.95 eV off, against 0.57. Six conduction edges by internal photoemission were from 0.4 eV too low to 1.4 eV too high. These figures are from before hydrogen was tethered to the anions in the melt. The channel's gap, which the barrier for electrons subtracts, is unchecked, as are the density, the permittivity and the bonds.", "properties": {}}, "caveats": ["By our own rule, a cell is partly crystallised if its cations' strongest Bragg peak is over half a perfect crystal's. Glassy ones have 0.15 to 0.4 of it, and some lie between.", "The hybrid's gaps of these glasses can miss those of real films by about 2 eV either way. Silica's is 9.9 eV against a measured 8.9 (Afanas'ev and Stesmans, 2000)."], "quench_ps": 13.8, "partly_crystallised": true, "density_g_cm3": 6.723, "optical_permittivity_zz": 4.219, "gap_ev": {"r2scan": 3.935, "hse06": 4.943, "dielectric_dependent_pbe0": 5.572, "dielectric_dependent_pbe0_with_vibrations": 5.382}, "cations": {"Hf": {"anions_around": 5.571, "median_bond_angstrom": 2.072}, "La": {"anions_around": 6.786, "median_bond_angstrom": 2.477}}, "largest_force_left_ev_angstrom": 0.044, "structure_from_learned_potential": {"lattice_angstrom": [[11.39, 0.0, 0.0], [0.0, 11.39, 0.0], [0.0, 0.0, 11.39]], "sites_fractional": [["O", 0.051, 0.9718, 0.905], ["Hf", 0.9202, 0.8458, 0.8465], ["O", 0.9465, 0.0825, 0.1186], ["O", 0.2912, 0.1048, 0.8963], ["La", 0.159, 0.0571, 0.0743], ["La", 0.4158, 0.2343, 0.5938], ["O", 0.7995, 0.2524, 0.4395], ["O", 0.5395, 0.3964, 0.2722], ["La", 0.9403, 0.9488, 0.5055], ["O", 0.5933, 0.9431, 0.4035], ["La", 0.4243, 0.5693, 0.3588], ["La", 0.6688, 0.4045, 0.4424], ["O", 0.4664, 0.0441, 0.6486], ["O", 0.9166, 0.7777, 0.0158], ["La", 0.9055, 0.8955, 0.189], ["La", 0.1564, 0.0298, 0.7354], ["O", 0.1801, 0.9412, 0.5088], ["Hf", 0.0789, 0.6863, 0.0152], ["O", 0.0405, 0.1947, 0.7582], ["O", 0.3162, 0.3665, 0.97], ["O", 0.2237, 0.1787, 0.2232], ["O", 0.9069, 0.7953, 0.3699], ["Hf", 0.6591, 0.3674, 0.1411], ["O", 0.0488, 0.6961, 0.1934], ["O", 0.7793, 0.0596, 0.5681], ["La", 0.9286, 0.5626, 0.3062], ["Hf", 0.6909, 0.0941, 0.4117], ["O", 0.7894, 0.5746, 0.4529], ["O", 0.775, 0.217, 0.7763], ["La", 0.4422, 0.1967, 0.2703], ["O", 0.0107, 0.8771, 0.6915], ["La", 0.1787, 0.3759, 0.1504], ["La", 0.6547, 0.0736, 0.0632], ["O", 0.2714, 0.5812, 0.8172], ["La", 0.1517, 0.7693, 0.358], ["O", 0.5782, 0.5889, 0.804], ["O", 0.65, 0.5037, 0.0334], ["La", 0.9164, 0.2223, 0.2769], ["O", 0.7565, 0.2693, 0.0219], ["O", 0.5589, 0.206, 0.4534], ["O", 0.088, 0.2519, 0.0099], ["O", 0.2712, 0.3631, 0.6763], ["La", 0.6833, 0.3949, 0.84], ["La", 0.6597, 0.0439, 0.7352], ["O", 0.2946, 0.8647, 0.7357], ["O", 0.0438, 0.6127, 0.4783], ["O", 0.6619, 0.1716, 0.243], ["O", 0.8398, 0.0302, 0.3362], ["O", 0.7736, 0.7878, 0.6077], ["La", 0.3614, 0.5879, 0.007], ["O", 0.6951, 0.8766, 0.141], ["La", 0.1469, 0.3836, 0.8363], ["La", 0.8937, 0.5952, 0.6306], ["O", 0.536, 0.7141, 0.5731], ["O", 0.4808, 0.4305, 0.5204], ["O", 0.2798, 0.5973, 0.5422], ["O", 0.5753, 0.6763, 0.2843], ["O", 0.5379, 0.0873, 0.8963], ["O", 0.0483, 0.3955, 0.3158], ["Hf", 0.1934, 0.0835, 0.3848], ["La", 0.683, 0.7103, 0.0121], ["O", 0.2333, 0.7635, 0.0114], ["O", 0.116, 0.9597, 0.2683], ["La", 0.1617, 0.4252, 0.5055], ["La", 0.7003, 0.7623, 0.4172], ["Hf", 0.4226, 0.2293, 0.9257], ["La", 0.1736, 0.7122, 0.6944], ["O", 0.499, 0.316, 0.7916], ["La", 0.4788, 0.8614, 0.2252], ["O", 0.7947, 0.4066, 0.2474], ["O", 0.3076, 0.5301, 0.1969], ["O", 0.8018, 0.9762, 0.8813], ["La", 0.418, 0.5246, 0.6842], ["O", 0.5787, 0.8567, 0.809], ["O", 0.0328, 0.6919, 0.8377], ["La", 0.9169, 0.1583, 0.9265], ["O", 0.4461, 0.0232, 0.1105], ["O", 0.3641, 0.0259, 0.3709], ["O", 0.0257, 0.4348, 0.6594], ["O", 0.7899, 0.7108, 0.8248], ["O", 0.2732, 0.2391, 0.4477], ["Hf", 0.642, 0.7299, 0.7167], ["O", 0.7688, 0.435, 0.6556], ["La", 0.8982, 0.2595, 0.62], ["O", 0.4855, 0.7563, 0.0315], ["O", 0.3487, 0.7682, 0.3538], ["La", 0.4073, 0.9128, 0.9074], ["O", 0.1129, 0.5176, 0.0122], ["O", 0.519, 0.2604, 0.0688], ["La", 0.4053, 0.8954, 0.5324], ["O", 0.0353, 0.1417, 0.4581]]}, "structure_after_r2scan": {"lattice_angstrom": [[11.756, -0.258, -0.092], [-0.258, 11.069, -0.232], [-0.092, -0.232, 11.466]], "sites_fractional": [["O", 0.0474, 0.9732, 0.8988], ["Hf", 0.9212, 0.8417, 0.8436], ["O", 0.9535, 0.0781, 0.1219], ["O", 0.2954, 0.0931, 0.8969], ["La", 0.1599, 0.0406, 0.0707], ["La", 0.4135, 0.2233, 0.5728], ["O", 0.8015, 0.2631, 0.4403], ["O", 0.5445, 0.3969, 0.2699], ["La", 0.9439, 0.963, 0.5059], ["O", 0.5858, 0.9446, 0.3968], ["La", 0.4205, 0.5633, 0.3761], ["La", 0.6686, 0.4119, 0.4455], ["O", 0.484, 0.0434, 0.6453], ["O", 0.9164, 0.7736, 0.0099], ["La", 0.9011, 0.8914, 0.1888], ["La", 0.1535, 0.0278, 0.7354], ["O", 0.1623, 0.9532, 0.5047], ["Hf", 0.0773, 0.6903, 0.0142], ["O", 0.032, 0.1871, 0.754], ["O", 0.325, 0.3654, 0.9622], ["O", 0.2385, 0.1722, 0.2131], ["O", 0.9117, 0.7997, 0.3741], ["Hf", 0.6643, 0.373, 0.1422], ["O", 0.0409, 0.6973, 0.1901], ["O", 0.7771, 0.0714, 0.5672], ["La", 0.9294, 0.5718, 0.3195], ["Hf", 0.6908, 0.0984, 0.4123], ["O", 0.7911, 0.59, 0.4685], ["O", 0.7763, 0.2169, 0.7891], ["La", 0.4492, 0.1959, 0.2642], ["O", 0.0013, 0.8647, 0.6848], ["La", 0.1769, 0.371, 0.1573], ["La", 0.6536, 0.0697, 0.0622], ["O", 0.2711, 0.5842, 0.8162], ["La", 0.1529, 0.7793, 0.3536], ["O", 0.5808, 0.5787, 0.8003], ["O", 0.672, 0.5061, 0.0306], ["La", 0.8993, 0.2306, 0.2678], ["O", 0.7734, 0.2617, 0.0503], ["O", 0.5658, 0.2111, 0.4507], ["O", 0.0944, 0.2492, 0.0039], ["O", 0.2654, 0.3358, 0.6764], ["La", 0.6806, 0.3949, 0.8376], ["La", 0.6653, 0.0319, 0.7336], ["O", 0.2914, 0.8649, 0.7242], ["O", 0.05, 0.6187, 0.4877], ["O", 0.6645, 0.1725, 0.2446], ["O", 0.8322, 0.0276, 0.3373], ["O", 0.7483, 0.8269, 0.616], ["La", 0.3451, 0.5829, 0.0142], ["O", 0.6952, 0.8671, 0.1359], ["La", 0.1492, 0.3747, 0.8357], ["La", 0.8994, 0.5994, 0.6412], ["O", 0.5309, 0.706, 0.5681], ["O", 0.4857, 0.4287, 0.5268], ["O", 0.2822, 0.581, 0.5487], ["O", 0.5711, 0.6743, 0.3029], ["O", 0.5347, 0.0774, 0.8958], ["O", 0.0412, 0.3978, 0.3058], ["Hf", 0.1911, 0.0998, 0.3802], ["La", 0.6775, 0.713, 0.9888], ["O", 0.2196, 0.7913, 0.0209], ["O", 0.1193, 0.9631, 0.2655], ["La", 0.1496, 0.4106, 0.5047], ["La", 0.7027, 0.7739, 0.4218], ["Hf", 0.427, 0.226, 0.918], ["La", 0.1705, 0.6981, 0.6871], ["O", 0.4987, 0.3079, 0.7837], ["La", 0.4856, 0.843, 0.2203], ["O", 0.7899, 0.4218, 0.2575], ["O", 0.3093, 0.5275, 0.2044], ["O", 0.8035, 0.9671, 0.8846], ["La", 0.4115, 0.5075, 0.6944], ["O", 0.5778, 0.8403, 0.8116], ["O", 0.0335, 0.6885, 0.8371], ["La", 0.9192, 0.1555, 0.9316], ["O", 0.4604, 0.0211, 0.1267], ["O", 0.3557, 0.0584, 0.4141], ["O", 0.0264, 0.4406, 0.6697], ["O", 0.7926, 0.7004, 0.8039], ["O", 0.2721, 0.2754, 0.4215], ["Hf", 0.6384, 0.7215, 0.7054], ["O", 0.7708, 0.4347, 0.6603], ["La", 0.8895, 0.2629, 0.6275], ["O", 0.4805, 0.7473, 0.0251], ["O", 0.346, 0.7734, 0.3556], ["La", 0.4055, 0.9042, 0.8992], ["O", 0.1309, 0.5235, 0.0127], ["O", 0.5309, 0.2654, 0.0556], ["La", 0.4057, 0.8916, 0.5337], ["O", 0.0442, 0.1634, 0.4516]]}, "run_times": ["r²SCAN and HSE06 on the channel in our DFT code, 2 runs (3 to 12 atoms): 8 to 30 s each on 16 vCPUs (AMD EPYC, Intel Xeon).", "melt, quench and vibrations of the glass with PET-MAD, 6 runs (91 atoms): 1,328 to 1,493 s each on 4 vCPUs (AMD EPYC).", "r²SCAN relaxation of the glass in our DFT code, 6 runs (91 atoms): 168 to 348 s each on 16 vCPUs (AMD EPYC, Intel Xeon).", "levels of the glass in our DFT code, once with HSE06 and twice with dielectric-dependent PBE0, 6 runs (91 atoms): 283 to 843 s each on 16 vCPUs (AMD EPYC, Intel Xeon).", "melt and quench of the film with PET-MAD, 16 runs (116 atoms): 795 to 1,957 s each on 4 vCPUs (AMD EPYC, Intel Xeon).", "relaxation of the sheet on the film with PET-MAD and D3, 16 runs (152 atoms): 352 to 572 s each on 4 vCPUs (AMD EPYC).", "r²SCAN+rVV10 relaxation of the stack in our DFT code, 16 runs (152 atoms): 82 to 205 s each on 16 vCPUs (AMD EPYC, Intel Xeon)."]}